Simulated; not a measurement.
{"formula": "LaMoO4Br", "space_group": "Pc", "property": "effective masses", "method": {"name": "r²SCAN without spin–orbit coupling or phonons, as the bare bands' conductivity masses, averaged over each edge's carriers at 300 K", "program": "The DFT code and BoltzTraP2 26.3.1"}, "notes": ["A carrier's mass is the harmonic mean over directions.", "The distance to the next band is the least at one k-point, among the states within 0.1 eV of the edge.", "Values are capped at 50 mₑ. A heavier mass is only rough, and the interpolation's noise can make it far too light.", "Coordinates of k are in the reciprocal axes of the conventional cell.", "The remaining notes are on the crystal's structure and ground state.", "The gap in r²SCAN is typically 20 to 30% too narrow, by our tests."], "caution": "Some of these results are doubtful; see the notes after them.", "structure": {"cell": {"a": 9.854, "b": 5.863, "c": 8.11, "beta": 90.06}, "sites": [["La", "2a", 0, 0.0457, 0], ["La", "2a", 0.4366, 0.4533, 0.2489], ["Mo", "2a", 0.5788, 0.0029, 0.0353], ["Mo", "2a", 0.8578, 0.4933, 0.7851], ["O", "2a", 0.4915, 0.2673, 0.52], ["O", "2a", 0.4952, 0.261, 0.9701], ["O", "2a", 0.5677, 0.0612, 0.2484], ["O", "2a", 0.6839, 0.491, 0.7425], ["O", "2a", 0.7527, 0.0147, 0.4951], ["O", "2a", 0.8683, 0.4372, 0.9985], ["O", "2a", 0.9411, 0.2327, 0.2703], ["O", "2a", 0.9456, 0.239, 0.7211], ["Br", "2a", 0.1903, 0.4985, 0.9974], ["Br", "2a", 0.2462, 0.0009, 0.2475]], "relaxed_in": "r²SCAN", "starting_structure": "a calculated one from the Materials Project"}, "values": {"electron_mass_mₑ": 4.1, "electron_masses_by_direction_mₑ": {"along c": 2.0, "along b": 4.5, "along a": "over 50"}, "electron_density_of_states_mass_mₑ": 5.6, "effective_density_of_conduction_states_at_300_K_per_cm3": 3.3e+20, "conduction_bottom_at": "Γ", "distance_to_the_next_conduction_band_eV": 0.02, "hole_mass_mₑ": 1.2, "hole_masses_by_direction_mₑ": {"along b": 0.6, "along c": 1.2, "along a": "over 50"}, "hole_density_of_states_mass_mₑ": 2.1, "effective_density_of_valence_states_at_300_K_per_cm3": 7.4e+19, "valence_top_at": "Γ", "distance_to_the_next_valence_band_eV": 0.33}, "ground_state": {"method": "r²SCAN", "program": "dft", "energy_above_hull_meV_per_atom": 0, "magnetic_order": "none"}, "notes_on_the_results": {"notes": ["Electrons, whose edge lies at Γ: 1.96 mₑ along c, 4.54 along b and 380 along a, with a harmonic mean of 4.10. Their density-of-states mass, with all bands and valleys, is 5.57 mₑ. At the edge's own wavevector, the next band lies 0.07 eV higher. Among the states within 0.1 eV of the edge, that vertical distance falls to about 0.02 eV.", "Holes, whose edge lies at Γ: 0.60 mₑ along b, 1.18 along c and 210 along a, with a harmonic mean of 1.19. Their density-of-states mass, with all bands and valleys, is 2.06 mₑ. At the edge's own wavevector, the next band lies 0.39 eV lower. Among the states within 0.1 eV of the edge, that vertical distance falls to about 0.33 eV.", "With spin–orbit coupling the conduction bottom is at a point near k = (0.42, 0.08, 0), so the electrons' masses may differ from these."], "on_the_method": {"known_error": "We have no test on bands as narrow as its electrons', whose masses depend strongly on the functional, and whose real carriers often hop as small polarons, while in our tests the holes' masses of nine semiconductors were 13% off HSE06's."}}, "run_times": {"this_property": ["r²SCAN single point with band energies, 5 runs (28 atoms, 24 k-points): from 24 s (bands at 39 k-points) to 2.0 min (bands at 320 k-points) on 16 vCPUs (AMD EPYC), summing to 7.0 min.", "r²SCAN single point with band energies (28 atoms, 24 k-points, bands at 2 k-points): 51 s on 4 vCPUs (AMD EPYC).", "BoltzTraP2, band interpolation and Boltzmann transport (28 atoms, 8 bands, 524 irreducible k-points): 4 s on 4 vCPUs (AMD EPYC).", "Together these used 1.9 vCPU-hours."]}}